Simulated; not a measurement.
{"formula": "FeSb2Se4", "space_group": "C2/m", "property": "a calculation that gave no result", "of": {"calculation": "a slab", "settings": {"faces": 3, "most_electrons": 3000, "hybrid_electrons": 1200, "states": true, "thickness": 12, "hybrid": true}, "face": "(2 0 1)", "cut": "1 of 3"}, "method": {"name": "a slab, for the crystal as relaxed in r²SCAN+rVV10", "program": "dft"}, "notes": ["The remaining notes are on the crystal's structure and ground state.", "Without a U, the gap in r²SCAN+rVV10 of a compound with moments on an open d shell can be several times too narrow.", "r²SCAN+rVV10 can choose the wrong magnetic order, or give one to a crystal that really has none."], "caution": "The crystal's structure or ground state is in some doubt; see the notes after the results.", "structure": {"cell": {"a": 12.898, "b": 3.946, "c": 15.376, "beta": 114.63}, "sites": [["Fe", "2a", 0, 0, 0], ["Fe", "2d", 0, 0.5, 0.5], ["Sb", "4i", 0.147, 0, 0.3767], ["Sb", "4i", 0.223, 0, 0.8657], ["Se", "4i", 0.1516, 0, 0.55], ["Se", "4i", 0.1542, 0, 0.1697], ["Se", "4i", 0.3865, 0, 0.0401], ["Se", "4i", 0.4867, 0, 0.3262]], "relaxed_in": "r²SCAN+rVV10", "starting_structure": "a calculated one from the Open Quantum Materials Database"}, "ground_state": {"method": "r²SCAN+rVV10", "program": "dft", "energy_above_hull_meV_per_atom": 40, "magnetic_order": "antiferromagnetic", "kind_of_order_is_decided_in_this_method": false}, "notes_on_the_results": {"notes": ["The slab of (2 0 1) gave no values. A run needed more time or memory than it was given.", "The remaining notes are on the crystal's structure and ground state.", "The magnetic order is undecided, since an order in a larger cell might lie lower by a rougher run, and the search that included it couldn't be completed.", "In its magnetic order, a distortion strains the crystal by up to 0.7% and shifts atoms by up to 0.03 Å, which is averaged out in the structure that is given."]}, "run_times": {"this_calculation": ["The learned potential PET-OMat, first guess at the structure, which DFT may not use (28 atoms): 12 s on 4 vCPUs (Intel Xeon).", "The learned potential PET-OMat, screening and relaxations of candidate slabs, 3 runs (at most 96 atoms): from 2.3 min (1 face) to 6.9 min (14 faces) on 16 vCPUs (AMD EPYC), summing to 12 min.", "r²SCAN+rVV10 single point, with its SCF unconverged, 4 runs (spin-polarised): from 3.6 min (28 atoms, 60 k-points) to 68 min (56 atoms, 20 k-points, cell with vacuum) on 16 vCPUs (AMD EPYC), summing to 2.6 h.", "r²SCAN+rVV10 single point, with its SCF unconverged (140 atoms, 8 k-points, spin-polarised, cell with vacuum): 2.2 h on 32 vCPUs (AMD EPYC).", "r²SCAN+rVV10 single point, 7 runs (spin-polarised): from 14 min (28 atoms, 336 k-points) to 2.4 h (56 atoms, 20 k-points, cell with vacuum) on 32 vCPUs, summing to 8.3 h.", "r²SCAN+rVV10 single point, 2 runs (spin-polarised, cell with vacuum): 9.8 min (56 atoms, 6 k-points) and 21 min (28 atoms, 9 k-points) on 16 vCPUs (AMD EPYC).", "r²SCAN+rVV10 relaxation in a fixed cell, 3 runs (spin-polarised, cell with vacuum): from 29 min (28 atoms, 12 k-points, 7 steps) to 3.0 h (56 atoms, 12 k-points, 7 steps) on 16 vCPUs (AMD EPYC), summing to 4.2 h.", "r²SCAN+rVV10 relaxation in a fixed cell, 2 runs (15 k-points, spin-polarised, cell with vacuum): 11 min (56 atoms, 2 steps) and 2.9 h (84 atoms, 9 steps) on 32 vCPUs (AMD EPYC).", "r²SCAN+rVV10 single point with band energies, with its SCF unconverged (56 atoms, 20 k-points, bands at 20 k-points, spin-polarised, cell with vacuum): 1.9 h on 16 vCPUs (AMD EPYC).", "r²SCAN+rVV10 single point with band energies, 2 runs (spin-polarised, cell with vacuum): 3.0 h (56 atoms, 20 k-points, bands at 20 k-points) and 3.0 h (84 atoms, 28 k-points, bands at 17 k-points) on 32 vCPUs (Intel Xeon).", "r²SCAN+rVV10 single point with band energies, 2 runs (28 atoms, bands at 1 k-point, spin-polarised): 1.8 min (30 k-points) and 14 min (12 k-points) on 16 vCPUs (AMD EPYC).", "HSE06 single point with band energies (28 atoms, 12 k-points, bands at 7 k-points, spin-polarised): 69 min on 32 vCPUs (Intel Xeon).", "HSE06 single point, with its SCF unconverged, 2 runs (28 atoms, 9 k-points, spin-polarised, cell with vacuum): 6.9 to 11 min each on 16 vCPUs (AMD EPYC).", "HSE06 single point, with its SCF unconverged (56 atoms, 6 k-points, spin-polarised, cell with vacuum): 49 min on 32 vCPUs (Intel Xeon).", "r²SCAN+rVV10 single point, out of memory, 2 runs (140 atoms, 8 k-points, spin-polarised, cell with vacuum): 22 to 32 s each on 16 vCPUs.", "r²SCAN+rVV10 single point, out of memory (140 atoms, 8 k-points, spin-polarised, cell with vacuum): 5 s on 32 vCPUs (Intel Xeon).", "r²SCAN+rVV10 relaxation in a fixed cell, with its SCF unconverged, 3 runs (84 atoms, spin-polarised, cell with vacuum): from 35 min (15 k-points) to 97 min (6 k-points) on 32 vCPUs (AMD EPYC), summing to 3.1 h.", "r²SCAN+rVV10 relaxation in a fixed cell, out of memory, 2 runs (84 atoms, spin-polarised, cell with vacuum): 4 s (6 k-points) and 16 s (15 k-points) on 32 vCPUs (AMD EPYC).", "HSE06 single point, out of memory (56 atoms, 6 k-points, spin-polarised, cell with vacuum): 55 s on 16 vCPUs (AMD EPYC).", "Together these used 947 vCPU-hours."]}}